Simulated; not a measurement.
{"series": "Loss of NHMe2 from M(OMe)4(NHMe2) as a neutral molecule, in the gas", "what_changes": "the central atom, M", "about": "These values are gathered from the members' own records, and the series may have further members that aren't given here. A pair of members is compared in the methods that have both. The methods disagree on it if two put it in opposite orders, each by more than any stated margin, and it's otherwise too close to tell if one is within that margin. Signs are counted likewise. A percentage is null where the mean size is within the margin. Agreement between methods doesn't show that they're right.", "quantities": [{"quantity": "the reaction's enthalpy at 298 K, in kJ/mol", "methods_and_checks": ["Single points, in Gaussian bases, on PBE0-D3(BJ) structures, with shared vibrational and spin–orbit terms. CCSD(T) is in a triple-zeta basis, with MP2's correction to quadruple zeta. A member may never have been made. The check that follows covers only the members that are marked as within it. On 25 measured binding enthalpies of neutral ligands (mostly CO on transition metals, and amines and ethers on group 13), ωB97M-V is off by a mean of 13 kJ/mol (12%), and misses the marks that were set beforehand."], "members": [{"member": "Ti(OMe)4(NHMe2)", "ωB97M-V": 61.8, "PBE0-D3(BJ)": 55.1, "r²SCAN-D4": 60.1, "ωB97M(2)": 64.4, "CCSD(T)": 72.0}, {"member": "Zr(OMe)4(NHMe2)", "ωB97M-V": 70.1, "PBE0-D3(BJ)": 63.9, "r²SCAN-D4": 68.5, "ωB97M(2)": 70.6, "CCSD(T)": 73.7}, {"member": "Hf(OMe)4(NHMe2)", "ωB97M-V": 77.0, "PBE0-D3(BJ)": 69.1, "r²SCAN-D4": 74.2, "ωB97M(2)": 78.8, "CCSD(T)": 77.3}], "agreement": {"margin": 4.0, "all methods": {"on_each_member's_sign": {"agree": 3, "disagree": 0}, "on_each_pair's_order": {"agree": 1, "disagree": 0, "too_close_to_tell": 2}}, "PBE0-D3(BJ) against ωB97M-V": {"on_each_member's_sign": {"agree": 3, "disagree": 0}, "on_each_pair's_order": {"agree": 3, "disagree": 0}, "mean_difference": -6.93, "mean_absolute_difference_as_percent_of_the_mean_size": 10.0, "mean_absolute_difference_in_changes_between_members_as_percent_of_their_mean_size": 11.2}, "r²SCAN-D4 against ωB97M-V": {"on_each_member's_sign": {"agree": 3, "disagree": 0}, "on_each_pair's_order": {"agree": 3, "disagree": 0}, "mean_difference": -2.03, "mean_absolute_difference_as_percent_of_the_mean_size": 2.9, "mean_absolute_difference_in_changes_between_members_as_percent_of_their_mean_size": 7.9}, "ωB97M(2) against ωB97M-V": {"on_each_member's_sign": {"agree": 3, "disagree": 0}, "on_each_pair's_order": {"agree": 3, "disagree": 0}, "mean_difference": 1.63, "mean_absolute_difference_as_percent_of_the_mean_size": 2.3, "mean_absolute_difference_in_changes_between_members_as_percent_of_their_mean_size": 13.8}, "CCSD(T) against ωB97M-V": {"on_each_member's_sign": {"agree": 3, "disagree": 0}, "on_each_pair's_order": {"agree": 1, "disagree": 0, "too_close_to_tell": 2}, "mean_difference": 4.7, "mean_absolute_difference_as_percent_of_the_mean_size": 6.7, "mean_absolute_difference_in_changes_between_members_as_percent_of_their_mean_size": 65.1}}}, {"quantity": "the length of the bond that breaks, in Å", "methods_and_checks": ["Relaxed in PBE0-D3(BJ), in the DFT code. On 33 measured gas-phase bond lengths, PBE0-D3(BJ) is off by a mean of 0.009 Å (0.5%), and passes the marks that were set beforehand."], "members": [{"member": "Ti(OMe)4(NHMe2)", "PBE0-D3(BJ)": 2.33}, {"member": "Zr(OMe)4(NHMe2)", "PBE0-D3(BJ)": 2.467}, {"member": "Hf(OMe)4(NHMe2)", "PBE0-D3(BJ)": 2.428}]}]}